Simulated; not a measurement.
{"property": "capture of carriers at a defect's level", "host": "germanium", "formula": "Ge", "space_group": "Fd-3m", "defect": "Sb on a site of Ge next to a vacancy of Ge", "symbol": "Sb_Ge–v_Ge", "level": "(0/-1)", "series": ["Capture at the levels of Sb_Ge–v_Ge in germanium", "Capture at the (0/-1) level of Sb_Ge in germanium, alone and with a neighbouring defect", "Capture at the (0/-1) level of v_Ge in germanium, alone and with a neighbouring defect"], "method": "Every value is calculated by DFT, and not measured, in our plane-wave PAW DFT code. Each is under its method's name: the screened hybrid HSE06; DD-r²SCAN, which is r²SCAN with a share of 1/ε∞ = 0.065 of unscreened exact exchange; the middle-range hybrid HISS; or plain r²SCAN, whose gap is too narrow. The cell has 216 sites, on the measured lattice (at 298 K, doi:10.1107/S0021889875010965), with a shifted 2×2×2 k-mesh and smooth cutoffs centred on 360 eV (HSE06 and HISS) and 390 eV (DD-r²SCAN and r²SCAN). The defect's runs and the band edges take large frozen cores for Ge. Each charge's start came from a search of many sites, shapes and spins in r²SCAN and HSE06, on an earlier build. HSE06 relaxed those starts. To find two states that a downhill path joins, one charge's structure is then given the other charge and relaxed. Each method relaxed both states at those spins, and followed each along the line through the minima, with closed shells kept unpolarised. Lower electronic states were searched for at both minima's structures, and not at the other points. The points take a looser SCF tolerance than the default, which moved a test's energy by under 0.2 meV. Where the carrier leaves its orbital on the defect, the difference of the two curves is extended as a straight line. Levels have Kumagai and Oba's correction (Phys. Rev. B 89, 195205), and count from that method's own band edges. Cross-sections follow Alkauskas, Yan and Van de Walle (Phys. Rev. B 90, 075202), on each method's anharmonic curves. All take HSE06's electron–phonon coupling with the bands within 26 meV of the edge, uncorrected for the cell's charge, and a point charge's Sommerfeld factor at HSE06's harmonic mean mass. That analysis is by our own code. There is no spin–orbit coupling, dispersion term, vibrational entropy or narrowing of the gap by vibrations.", "lab_check": {"result": "This kind missed most of the marks that were set before it was compared with measurements. Only its levels passed. The figures are HSE06's, mostly for Si, Ge and GaN, and no gate oxide or silicon nitride was checked.", "levels": "Passed in HSE06 and DD-r²SCAN, and missed in the other two. 55 of 57 were found, and missed by 0.13 eV on average (10% of the gap), and by up to 0.67. DD-r²SCAN's missed by 0.13, HISS's by 0.18 and r²SCAN's by 0.28. Differences within a host missed by 0.14 eV, which is 90% of their mean size, though those over 0.2 eV had the right sign in 93% of pairs. The only three in oxides (Ga₂O₃ and ZnO) were all about 0.4 eV too shallow (34 to 71% of their depth). HSE06's gaps of GaN and AlN are 8% too narrow, and the other hybrids' 5 to 16% too wide. Oxides' gaps may be further off.", "relaxation_energies": "Missed. 20 were too large by 0.17 eV on average (53% of the measured mean), as an offset and not a factor, and the other hybrids' were larger still. In GaN about 0.07 eV of that comes from how the measured ones are defined. Changes within a host were good to 28%, and those over 0.1 eV had the right sign in 96% of pairs. Ten phonon energies were 37% too low, largely as they leave out the ions beyond the cell.", "light": "Missed. All 16 energies were too low, by 0.45 eV on average (17%; DD-r²SCAN's missed by 12% and HISS's by 11%) and by up to 1.3 in ZnO, though changes over 0.2 eV within a host all had the right sign. Ten widths in GaN were within 11% on average, but their order was unreliable.", "cross_sections": "Missed badly. 30 of 44 got a value. The 16 that release under three times their relaxation energy were off by a median factor of 10, and by up to 10⁵. The other 14 were off by a median factor of about 6,000, and by up to 10¹⁰ or more, nearly all too low, as were all 7 at attractive centres.", "barriers": "Missed. The cross-sections' own had a value for only 11, which missed by 0.02 eV on average, or as much as their size. Of the 16 classical barriers on the curves, 8 were under 0.1 eV, and the rest were 0.12 to 2.3 eV. So a high barrier or a small cross-section here doesn't show that the real capture is slow."}, "known_error": "A random sample, of 69 levels of 25 defects, was repeated in HSE06 in a cell about twice as large, at one k-point. In gaps over 2 eV the levels moved by 0.3% of the gap on average, the relaxation energies by 1.5% of their mean and the barriers by 5% of theirs. In narrower gaps those were 1.3%, 7% and 27%, the last mostly in a few cases. Cross-sections typically moved under twofold, but at worst by over 10⁵ (in Ge). By the later, fuller set of those repeats, about one in nine distances between the minima, and one in seven Huang–Rhys factors, moved by 10% or more. Searching 26 crossings in all coordinates changed their barriers by about 20% of their mean, and lowered 5 by over 0.1 eV. In a small cell, VASP's HSE06 repeated 172 sums of the two relaxation energies to 0.3% of their mean in the wider gaps, and to 0.5% in the narrower. In one more it ended in another electronic state, and was 55% higher. A barrier that rests on an extended curve is rough. Searching 61 defects again, with three times the random moves, found a lower state at 7 of their 183 stable charges (4%).", "definitions": "Q is the mass-weighted distance along the straight line from the higher charge's minimum (x = 0) to the lower's (x = 1). A charge's relaxation energy is its energy at the other's structure above its own minimum. Its phonon energy is from the cell's curvature along Q about that minimum, and its Huang–Rhys factor counts the phonons in its relaxation. A barrier on the curves is the least classical energy at which the two states meet, with the carrier at its band's edge. Tunnelling or a crossing off the line can make a real activation energy far lower, and a repulsive centre's field adds to it. Marcus's is (released − λ)²/4λ, for the mean relaxation energy λ, where the two are within twofold. A capture is inverted if it releases more than the final charge's relaxation energy. Light's energies are vertical ones, between the level and that band's edge. They're given where they lie in the gap and both charges keep the carrier on the defect, and don't show that it glows. A width is at half height, for a Gaussian. It takes one vibration along the line for all those in the cell, and so is narrower than they would give wherever soft and stiff ones both take part. A cross-section is for direct capture by many phonons alone, into one final structure, and is the coefficient over √(3kT/m), with the density-of-states mass. It leaves out capture through excited or hydrogen-like states, other vibrations, Auger capture and light, so a real one can be far larger. The carrier is taken to be in its band, though many oxides trap holes by themselves. A host's atom between the sites, with an empty site beside it, has sometimes just swung aside by about 1 Å, with its bonds whole. A small v is a vacancy.", "notes_with_values_in_HSE06_unless_they_name_another_method": ["Some of these results are doubtful; see the notes after them."], "band_gap_eV": {"HSE06": 0.79, "DD-r²SCAN": 0.7, "HISS": 1.06, "r²SCAN": 0.45}, "level_above_valence_band_eV": {"HSE06": 0.18, "DD-r²SCAN": 0.16, "HISS": 0.31}, "distance_between_the_minima_u½Å": {"HSE06": 3.63, "DD-r²SCAN": 2.75, "HISS": 4.41}, "longest_move_of_an_atom_Å": {"HSE06": 0.18, "DD-r²SCAN": 0.17, "HISS": 0.23}, "states": [{"charge": 0, "net_spin_μB": 1, "structure_in_HSE06": "One Sb lies 0.40 Å from a 4-fold site of Ge, with 3 Ge at 2.64 to 2.66 Å. A 4-fold site of Ge is empty, 2.06 Å from the Sb.", "relaxation_is_a_rough_one_from_an_extended_curve_in": "HSE06", "relaxation_energy_eV": {"HSE06": 0.04, "DD-r²SCAN": 0.01, "HISS": 0.09}, "phonon_energy_meV": {"HSE06": 6, "DD-r²SCAN": 7, "HISS": 8}, "Huang_Rhys_factor": {"HSE06": 5.8, "DD-r²SCAN": 1.8, "HISS": 12.0}}, {"charge": -1, "net_spin_μB": 2, "structure_in_HSE06": "One Sb lies 0.41 Å from a 4-fold site of Ge, with 6 Ge at 2.65 to 3.40 Å. A 4-fold site of Ge is empty, 2.04 Å from the Sb.", "relaxation_energy_eV": {"HSE06": 0.08, "DD-r²SCAN": 0.04, "HISS": 0.12}, "phonon_energy_meV": {"HSE06": 8, "DD-r²SCAN": 8, "HISS": 8}, "Huang_Rhys_factor": {"HSE06": 10.0, "DD-r²SCAN": 5.4, "HISS": 15.0}}], "electron_capture": {"reaction": "Sb_Ge–v_Ge(0) + e⁻ → Sb_Ge–v_Ge(-1)", "centre": "neutral", "energy_released_eV": {"HSE06": 0.61, "DD-r²SCAN": 0.54, "HISS": 0.76}, "barrier_rests_on_an_extended_curve_in": "HSE06, DD-r²SCAN and HISS", "barrier_on_the_curves_eV": {"HSE06": 1.03, "DD-r²SCAN": 1.45, "HISS": "1.3 to over 2.5, by where the extension begins"}, "Marcus's_barrier_eV": {"HISS": 1.0}, "emitted_light_eV": {"HSE06": 0.53, "DD-r²SCAN": 0.5, "HISS": 0.64}, "its_width_at_0_K_eV": {"HSE06": 0.06, "DD-r²SCAN": 0.04, "HISS": 0.07}, "absorbed_light_that_frees_the_carrier_eV": {"DD-r²SCAN": 0.55, "HISS": 0.85}, "doubts_on_the_cross_section": "In HSE06 the capture releases over three times its relaxation energy, where one vibration gives far too little, and other routes usually take over.", "direct_multiphonon_cross_section_at_300_K_cm²": {"HSE06": "under 1e-24", "DD-r²SCAN": "under 1e-24"}, "in_HSE06": {"coupling_eV_per_u½Å": 0.0062, "coupling_taken_at": "Sb_Ge–v_Ge(0)", "Sommerfeld_factor_at_300_K": 1.0}}, "hole_capture": {"reaction": "Sb_Ge–v_Ge(-1) + h⁺ → Sb_Ge–v_Ge(0)", "centre": "attractive", "energy_released_eV": {"HSE06": 0.18, "DD-r²SCAN": 0.16, "HISS": 0.31}, "barrier_rests_on_an_extended_curve_in": "HISS", "barrier_on_the_curves_eV": {"HSE06": "not found, as the level stops moving", "DD-r²SCAN": "not found, as the level stops moving", "HISS": 0.09}, "Marcus's_barrier_eV": {"HISS": 0.09}, "emitted_light_eV": {"DD-r²SCAN": 0.15, "HISS": 0.21}, "its_width_at_0_K_eV": {"DD-r²SCAN": 0.01}, "absorbed_light_that_frees_the_carrier_eV": {"HSE06": 0.26, "DD-r²SCAN": 0.2, "HISS": 0.42}, "doubts_on_the_cross_section": "An attractive centre often captures much faster through its hydrogen-like states.", "direct_multiphonon_cross_section_at_300_K_cm²": {"HISS": 1.8e-14}, "in_HSE06": {"coupling_eV_per_u½Å": 0.015, "coupling_taken_at": "Sb_Ge–v_Ge(0)", "Sommerfeld_factor_at_300_K": 3.2}}, "agreement_between_methods": {"the_level_lies": {"in the gap's lower half": "HSE06, DD-r²SCAN and HISS"}, "the_electron's_capture_is": {"inverted": "HSE06, DD-r²SCAN and HISS"}, "the_hole's_capture_is": {"inverted": "HSE06, DD-r²SCAN and HISS"}, "range_of_λ_among_the_hybrids_as_percent_of_its_mean": 125}, "atoms_in_HSE06": {"orbital_that_takes_the_carrier": "By Löwdin's projections at x = 0.5 and one k-point, which can make like atoms differ, it has 19% on Ge1 (mostly p), and 29% on the half of the atoms that is furthest from the defect.", "bonds_and_near_distances_that_change_most_Å_from_0_to_-1": ["Ge2–Ge1 3.134 → 3.355", "Ge2–Ge3 3.556 → 3.355", "Ge3–Ge1 3.557 → 3.357", "Ge7–Ge1 2.569 → 2.509", "Ge2–Ge8 2.569 → 2.509", "Ge12–Ge8 2.514 → 2.474", "Ge11–Ge7 2.514 → 2.474", "Ge3–Ge9 2.475 → 2.509", "Ge10–Ge3 2.475 → 2.509"], "shortest_distances_between_a_vacancy's_neighbours_Å": ["Ge–Ge 3.13 → 3.36 (4.00 in the perfect crystal)", "Ge–Sb 3.45 → 3.40 (4.00 in the perfect crystal)", "Ge–Sb 3.45 → 3.40 (4.00 in the perfect crystal)", "Ge–Sb 3.50 → 3.40 (4.00 in the perfect crystal)", "Ge–Ge 3.56 → 3.36 (4.00 in the perfect crystal)", "Ge–Ge 3.56 → 3.36 (4.00 in the perfect crystal)"], "columns": "atom | place at x = 0, in Å from the defect's middle | move to x = 1, in Å | moments at x = 0 and 1, in μB", "nearest_atoms": ["Sb1 | 0.58 0.58 -0.61 | 0.01 0.01 0.05 | 0.03 0.04", "Ge1 | -1.72 0.49 1.96 | -0.09 0.07 -0.11 | 0.03 0.21", "Ge2 | 0.49 -1.72 1.96 | 0.07 -0.09 -0.11 | 0.03 0.21", "Ge3 | -1.89 -1.89 -0.68 | 0.07 0.07 0.15 | 0.31 0.21", "Ge4 | -0.58 2.28 -2.27 | 0.00 -0.01 0.03 | 0.00 0.02", "Ge5 | 2.28 -0.58 -2.27 | -0.01 0.00 0.03 | 0.00 0.02", "Ge6 | 2.25 2.25 0.61 | 0.01 0.01 0.00 | 0.03 0.02", "Ge7 | -3.26 2.08 0.64 | -0.08 0.08 0.01 | 0.00 0.05", "Ge8 | 2.08 -3.26 0.64 | 0.07 -0.08 0.01 | 0.00 0.05", "Ge9 | -3.37 -0.61 -2.19 | 0.03 -0.01 0.06 | 0.04 0.05", "Ge10 | -0.61 -3.37 -2.19 | -0.01 0.03 0.06 | 0.04 0.05", "Ge11 | -4.74 3.57 2.01 | -0.05 0.05 0.00 | 0.00 0.03", "Ge12 | 3.57 -4.74 2.01 | 0.05 -0.05 0.00 | 0.00 0.03"]}, "curves_in_HSE06": {"columns": "x | Q in u½Å | the cell's energy in eV above its own minimum, of Sb_Ge–v_Ge(0) | of Sb_Ge–v_Ge(-1). Brackets mark a point that the curve leaves out, as one charge's electrons are changing their state there or before it, and a dash one that wasn't obtained.", "points": ["-4.17 | -15.13 | 2.679 | –", "-3.31 | -12.03 | 1.451 | (2.076)", "-2.37 | -8.62 | 0.636 | 1.153", "-1.59 | -5.78 | 0.250 | 0.620", "0.00 | 0.00 | 0.000 | 0.081", "0.25 | 0.91 | 0.004 | 0.046", "0.50 | 1.82 | 0.012 | 0.021", "0.75 | 2.72 | 0.022 | 0.006", "1.00 | 3.63 | (0.032) | 0.000", "2.25 | 8.16 | (0.155) | 0.165", "3.35 | 12.18 | (0.605) | 0.650", "4.32 | 15.70 | (1.407) | 1.425", "5.33 | 19.35 | (2.663) | 2.601"]}, "host_crystal": {"primitive_cell_Å": ["0.0000 2.8289 -2.8289", "-2.8285 -2.8288 0.0000", "0.0000 2.8289 2.8289"], "supercell_matrix": [[3, 6, 3], [3, 0, 3], [3, 0, -3]], "nearest_image_Å": 17, "means_over_directions_in_HSE06": {"optical_permittivity": 15.36, "static_permittivity": 15.4}, "masses_of_one_band_and_valley_in_HSE06": {"electron": {"density_of_states": 0.21, "harmonic_mean": 0.12}, "hole": {"density_of_states": 0.39, "harmonic_mean": 0.077}}}, "notes_on_the_results": {"notes_with_values_in_HSE06_unless_they_name_another_method": ["Sb_Ge–v_Ge(-1) has parallel spins that are shared among several atoms, which a hybrid's single determinant may favour too much.", "In the search for starts Sb_Ge–v_Ge(-1) had another spin within 0.1 eV, so its spin is undecided.", "In HSE06 and DD-r²SCAN the level stops moving along the line before it reaches the valence band. An excited state, which an extended curve may follow, or other motions could still take it there, so this doesn't show that holes are captured slowly.", "In HSE06 part of the carrier's orbital lies far from the defect's middle, so its values may depend on the cell's size.", "In DD-r²SCAN the carrier's orbital reaches across much of the cell, so its values may depend on the cell's size.", "In HISS the range of the electron's barrier includes an extension from a point at which two orbitals seem to mix, which tends to be too high.", "In HISS the carrier changes its orbital on the defect between the minima. The curves keep to one orbital, so barriers beyond that change are less sure.", "In r²SCAN a carrier spread over the cell on relaxing, so there are no values."]}, "run_times": ["HSE06 relaxation and search for lower electronic states in our DFT code, 3 runs (215 atoms): 40 to 72 s each on one H200.", "HSE06 in our DFT code: both charges' relaxations, the points of both curves, and the searches for lower electronic states (215 atoms): 514 s on one H200.", "HSE06 relaxation of the perfect supercell, and band edges in the primitive cell, in our DFT code (216 atoms): 15 s on one H100.", "HSE06 electron–phonon couplings with the band edges in our DFT code (215 atoms): 173 s on one H200.", "DD-r²SCAN in our DFT code: both charges' relaxations, the points of both curves, and the searches for lower electronic states (215 atoms): 736 s on one H200.", "DD-r²SCAN relaxation of the perfect supercell, and band edges in the primitive cell, in our DFT code (216 atoms): 21 s on one H200.", "HISS in our DFT code: both charges' relaxations, the points of both curves, and the searches for lower electronic states (215 atoms): 489 s on one H200.", "HISS relaxation of the perfect supercell, and band edges in the primitive cell, in our DFT code (216 atoms): 36 s on one H200.", "r²SCAN in our DFT code: both charges' relaxations, the points of both curves, and the searches for lower electronic states (215 atoms): 2,584 s on 32 vCPUs (AMD EPYC).", "r²SCAN relaxation of the perfect supercell, and band edges in the primitive cell, in our DFT code (216 atoms): 46 s on 32 vCPUs (AMD EPYC)."]}